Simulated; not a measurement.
{"formula": "Pd4PtAu", "space_group": "P4/mmm", "property": "relaxed structure and formation energy", "method": {"name": "r²SCAN", "program": "dft", "known_error": "On alloys and other crystals with few anions or none in our tests, it missed measured formation enthalpies by 0.05 eV per atom and volumes by 1.5% on average. Its competing phases and elements may have used any of our builds. Put on one zero, their energies agreed within 0.13 meV per atom in nine of ten, but about one magnetic run in fifty ended in another state."}, "notes": ["A learned potential took the relaxation's first steps, and DFT finished it. No distortion of lower symmetry was looked for, except any that an order of spins or orbitals brings, so the crystal may be unstable against one.", "The values with spin–orbit coupling rest on a further run, with no atom moved and the spins started along c. All the others leave it out.", "The hull is built from a list of measured and predicted phases of these elements, in the same method. Most of those were relaxed by a learned potential and then loosely by DFT, which in a few left the potential's cell as it was.", "In our tests the cohesive energies of 22 transition metals missed by 0.4 eV per atom on average, and a compound carries its elements' errors in proportion.", "The states at the Fermi level are averaged over about 0.1 eV.", "A label such as Pd1 counts that element's sites, in the structure's order.", "The formation energy is relative to fcc Pd (ferromagnetic in r²SCAN, unlike the real metal; the moments lower that metal by about 10 meV per Pd atom), fcc Pt and fcc Au.", "Our list of phases has no other structure of this formula, so none was compared.", "The magnetic orders were compared without spin–orbit coupling, which is strong on Pt, and can change which is lowest."], "caution": "Some of these results are doubtful; see the notes after them.", "values": {"formation_energy_eV_per_atom": -0.037, "energy_above_hull_meV_per_atom": 18, "cohesive_energy_eV_per_atom": 4.29, "band_gap_eV": 0.0, "states_at_fermi_level_per_eV_per_atom": 1.1, "unenhanced_sommerfeld_coefficient_mJ_per_K2_per_mol_of_atoms": 2.6, "density_g_per_cm3": 14.68, "volume_Å3_per_atom": 15.41, "magnetic_order": "ferromagnetic", "kind_of_order_is_decided_in_this_method": false, "net_moment_μB_per_formula_unit": 1.61, "formation_energy_with_spin_orbit_eV_per_atom": -0.043, "band_gap_with_spin_orbit_eV": 0.0, "states_at_fermi_level_with_spin_orbit_per_eV_per_atom": 1.21, "dimensions_of_bonding": 3, "is_polar": false, "nearest_neighbours_Å": {"Pd–Pd": 2.77, "Pd–Pt": 2.77, "Au–Au": 2.79}, "neighbours": {"Pd1": "8 Pd (4 at 2.77 and 4 at 2.79 Å) and 4 Au at 2.85 Å [cuboctahedron]", "Pd2": "4 Pt at 2.77 Å and 8 Pd (4 at 2.77 and 4 at 2.79 Å) [cuboctahedron]", "Pt": "8 Pd at 2.77 Å and 4 Pt at 2.79 Å [cuboctahedron]", "Au": "4 Au at 2.79 Å and 8 Pd at 2.85 Å [cuboctahedron]"}, "lowest_mixture_of_other_formulas": [{"formula": "Pd3Pt", "space_group": "Cmmm", "share_of_atoms": 0.667, "formation_energy_eV_per_atom": -0.026, "structure_is_by_analogy": true}, {"formula": "PdAu", "space_group": "I4_1/amd", "share_of_atoms": 0.333, "formation_energy_eV_per_atom": -0.111, "structure_is_from": "our own calculations"}], "energy_above_that_mixture_meV_per_atom": 18}, "structure": {"cell": {"a": 2.788, "c": 11.898}, "sites": [["Pd", "2g", 0, 0, 0.3267], ["Pd", "2h", 0.5, 0.5, 0.1631], ["Pt", "1a", 0, 0, 0], ["Au", "1d", 0.5, 0.5, 0.5]], "relaxed_in": "r²SCAN", "before_relaxation": {"source": "a calculated one from the Alexandria database", "space_group": "P4/mmm", "cell": {"a": 2.816, "c": 11.984}, "sites": [["Pd", "2g", 0, 0, 0.3263], ["Pd", "2h", 0.5, 0.5, 0.1626], ["Pt", "1a", 0, 0, 0], ["Au", "1d", 0.5, 0.5, 0.5]]}}, "notes_on_the_results": {"notes": ["The magnetic order is undecided, since the lowest states are too close to rank with confidence. DFT often gives a metal weak moments that the real one lacks, so this one's may not be real."]}, "run_times": {"relaxation_and_ground_state": ["The learned potential PET-MAD, first guess at the structure, which DFT may not use (6 atoms): 16 s on 4 vCPUs (AMD EPYC).", "r²SCAN single point, 19 runs: from 9 s (6 atoms, 484 k-points, light settings) to 40 s (12 atoms, 242 k-points, spin-polarised, light settings) on 4 vCPUs (AMD EPYC), summing to 7.3 min.", "r²SCAN single point (12 atoms, 648 k-points, spin-polarised): 18 s on 16 vCPUs (AMD EPYC).", "r²SCAN relaxation, 4 runs (spin-polarised): from 12 s (6 atoms, 392 k-points, 5 steps) to 49 s (12 atoms, 648 k-points, 5 steps) on 16 vCPUs (AMD EPYC), summing to 96 s.", "r²SCAN single point, 4 runs (12 atoms, 256 k-points, spin-polarised, light settings): 2.1 to 4.1 min each on 4 vCPUs (AMD EPYC), summing to 13 min.", "r²SCAN single point, 12 runs (12 atoms, 256 k-points, spin-polarised, light settings): 34 to 64 s each on 16 vCPUs (AMD EPYC), summing to 10 min.", "r²SCAN single point with band energies (6 atoms, 1,296 k-points, bands at 241 k-points, spin-polarised): 19 s on 16 vCPUs (AMD EPYC).", "r²SCAN single point with density of states (6 atoms, 363 k-points, 2,904-point k-mesh for the density of states, spin-polarised): 11 s on 16 vCPUs (AMD EPYC).", "r²SCAN+SOC single point with density of states (6 atoms, 363 k-points, 2,904-point k-mesh for the density of states): 31 s on 16 vCPUs (AMD EPYC).", "Together these used 4.8 vCPU-hours."]}}